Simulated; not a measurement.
{"formula": "Ni2HfGeO6", "space_group": "R3", "property": "lattice thermal conductivity", "of": {"temperature_K": 600}, "method": {"name": "the phonons' Boltzmann equation with three-phonon, four-phonon and isotope scattering but none by spins, and wave-like tunnelling between branches, on forces from r²SCAN+U", "program": "The DFT code, phono3py 4.13 and FourPhonon 1.3, with our own scripts for the force constants", "known_error": "In our test of r²SCAN near 300 K on 44 crystals that are bonded in three dimensions, it lay typically 13% above single crystals' measured values and 50% above polycrystals', and one in ten was off by a factor of 2. None of those was a metal or a magnet, or held hydrogen."}, "notes": ["The crystal is taken as perfectly ordered, and any mixing of its elements on one kind of site, as in a solid solution, would usually lower the conductivity, and greatly if their masses differ widely.", "The conductivity is a mean over directions, for the perfect lattice as it is at 0 K, whether or not that survives to this temperature.", "The force constants were fitted to the forces in 142 randomly displaced supercells, with Born charges found by perturbation theory with PBEsol+U, on the crystal as relaxed in that, with a U of 6.2 eV on Ni.", "The forces are those of the ferrimagnetic state that was calculated, at 0 K. Heat that the spins carry is left out, and so is their scattering of phonons. That scattering would lower the lattice's part, above all where the spins are disordered. In our test at 300 K, MnF₂, MnO and MnTe, and NiO and Fe₂O₃ with a U, came out at 0.7 to 1.4 times their measured conductivities, but Cr₂O₃ at 3.4 times.", "The strongest bonds set the cubic forces' share, which says little of a loosely held atom.", "The carriers' medians are weighted by the heat that each mode carries, and that of the free path needn't be the product of the other two. These medians follow whichever modes still carry the heat, so more scattering can raise them.", "Branches are counted from the lowest at each wavevector.", "The phonons' mesh has 1,089 wavevectors, and a listed mode's share of the heat is that of all its equivalent wavevectors together. The modes nearest Γ also stand for the longer waves that the mesh misses, so their shares, and those of the lowest frequencies, depend on the mesh.", "Tunnelling between branches is in the conductivity, and is left out of the shares of the heat and of the medians.", "An element's sites are numbered in the order in which the structure lists them.", "The heat capacity and the diffusivity too are the vibrations' alone.", "Wavevectors q are in the reciprocal axes of the conventional cell.", "The values leave out spin–orbit coupling.", "The remaining notes are on the crystal's structure and ground state.", "In our tests on oxides of divalent Mn or Ni, the gap in r²SCAN with a U was mostly too narrow, by up to 1.8 eV.", "r²SCAN+U can choose the wrong magnetic order, or give one to a crystal that really has none."], "structure": {"cell": {"a": 5.088, "c": 13.811}, "sites": [["Ni", "3a", 0, 0, 0], ["Ni", "3a", 0, 0, 0.4951], ["Hf", "3a", 0, 0, 0.2031], ["Ge", "3a", 0, 0, 0.6987], ["O", "9b", 0.0331, 0.335, 0.7646], ["O", "9b", 0.0464, 0.6756, 0.272]], "relaxed_in": "r²SCAN+U (U = 2.4 eV on Ni)", "starting_structure": "a calculated one from the Alexandria database"}, "values": {"conductivity_W_per_m_K": 5.3, "conductivity_by_axis_W_per_m_K": {"a": 5.2, "b": 5.2, "c": 5.5}, "isotopically_pure_conductivity_W_per_m_K": 5.4, "conductivity_in_100_nm_grains_W_per_m_K": 3.6, "frequency_below_which_heat_is_carried_in_100_nm_grains_cm-1": {"50%": 80, "90%": 213}, "percent_of_heat_by_the_lowest_three_branches_in_100_nm_grains": 83, "lattice_thermal_diffusivity_mm2_per_s": 1.4, "isochoric_heat_capacity_MJ_per_m3_K": 3.71, "heat_carriers": {"median_free_path_nm": 41, "median_speed_km_per_s": 3.4, "median_lifetime_ps": 9.5, "percent_of_heat_capacity_that_carries_half_the_heat": 0.34}, "frequency_below_which_heat_is_carried_cm-1": {"50%": 67, "90%": 162}, "percent_of_heat_by_frequency_cm-1": {"0 to 25": 4, "25 to 50": 30, "50 to 75": 27, "75 to 100": 18, "100 to 125": 9, "125 to 150": 1, "150 to 175": 1, "175 to 200": 2, "200 to 225": 2, "225 to 250": 1, "over 250": 4}, "percent_of_heat_by_branch": {"1": 31, "2": 27, "3": 31, "4": 1, "5": 1, "6": 2, "7 to 30": 8}, "modes_that_carry_the_most_heat": [{"branch": 3, "at": "q = (1/11, 0, 0)", "equivalent_wavevectors": 6, "frequency_cm-1": 47, "speed_km_per_s": 6.7, "lifetime_ps": 27, "percent_of_heat": 9.0}, {"branch": 3, "at": "q = (0, 0, 1/3)", "equivalent_wavevectors": 2, "frequency_cm-1": 53, "speed_km_per_s": 6.4, "lifetime_ps": 38, "percent_of_heat": 5.2}, {"branch": 1, "at": "q = (1/11, 0, 0)", "equivalent_wavevectors": 6, "frequency_cm-1": 24, "speed_km_per_s": 3.5, "lifetime_ps": 47, "percent_of_heat": 4.2}, {"branch": 2, "at": "q = (1/11, 0, 0)", "equivalent_wavevectors": 6, "frequency_cm-1": 28, "speed_km_per_s": 4.0, "lifetime_ps": 30, "percent_of_heat": 3.7}, {"branch": 1, "at": "q = (1/11, 0, 1/3)", "equivalent_wavevectors": 6, "frequency_cm-1": 37, "speed_km_per_s": 3.4, "lifetime_ps": 41, "percent_of_heat": 3.6}, {"branch": 2, "at": "q = (0, 1/11, 1/3)", "equivalent_wavevectors": 6, "frequency_cm-1": 40, "speed_km_per_s": 3.8, "lifetime_ps": 31, "percent_of_heat": 3.3}, {"branch": 3, "at": "q = (1/11, 0, 1/3)", "equivalent_wavevectors": 6, "frequency_cm-1": 71, "speed_km_per_s": 6.4, "lifetime_ps": 10, "percent_of_heat": 3.1}, {"branch": 1, "at": "q = (0, 1/11, 1/3)", "equivalent_wavevectors": 6, "frequency_cm-1": 37, "speed_km_per_s": 3.4, "lifetime_ps": 35, "percent_of_heat": 2.9}], "heat_capacity_weighted_anharmonic_linewidth_percent_of_frequency": 3.6, "cubic_forces_at_classical_thermal_displacements_percent_of_harmonic": 20, "four_phonon_percent_of_heat_carrying_phonons_scattering": 6, "tunnelling_percent_of_conductivity": 9}, "ground_state": {"method": "r²SCAN+U", "program": "dft", "energy_above_hull_meV_per_atom": 88, "magnetic_order": "ferrimagnetic"}, "notes_on_the_results": {"notes": ["The conductivity would be 6% higher without four-phonon scattering, and unchanged in the relaxation-time approximation.", "Our own correction for the longest sound waves, which phono3py's mesh samples poorly, gives 16% of the conductivity.", "The grains' walls are taken to scatter every phonon. The conductivity in grains includes 0.50 W/(m K) of tunnelling, which was calculated again with the walls' scattering added to the modes' widths.", "Tunnelling isn't calculated again for the mean values without four-phonon scattering and with one isotope of each element, but is held at 0.50 W/(m K).", "By the fitted force constants, the lowest optical mode at Γ is 159 cm⁻¹, moving the atoms mostly along c, with 47% of its kinetic energy on Ni (45% on Ni2) and 41% on Hf; and the lowest mode of the waves that double the cell, at q = (0, 1/2, 1), is 102 cm⁻¹, with 71% of its kinetic energy on Hf and 12% on Ni. A mode can be low because its atoms are heavy, so these shares needn't show which atom is held most loosely.", "A separate calculation of its harmonic spectrum, by frozen waves, found no imaginary mode at its own wavevectors.", "The remaining notes are on the crystal's structure and ground state.", "Its opposed Ni moments are equal, as in an antiferromagnet, and it counts as ferrimagnetic only because no symmetry relates their sites."]}, "run_times": {"this_property": ["Drawing of randomly displaced supercells: 2 s on 4 vCPUs (Intel Xeon).", "r²SCAN+U single point, 114 runs (spin-polarised): from 8 s (40 atoms, 12 k-points) to 49 s (50 atoms, 6 k-points) on 16 vCPUs, summing to 47 min.", "r²SCAN+U single point, 32 runs (spin-polarised): from 42 s (30 atoms, 9 k-points) to 1.8 min (40 atoms, 2×2×2 k-mesh) on 4 vCPUs (Intel Xeon), summing to 32 min.", "PBEsol+U single point, 2 runs (10 atoms, spin-polarised): 17 s (98 k-points) and 43 s (432 k-points) on 4 vCPUs (Intel Xeon).", "PBEsol+U relaxation (10 atoms, 98 k-points, spin-polarised, 6 steps): 26 s on 4 vCPUs (Intel Xeon).", "PBEsol+U single point with band energies (10 atoms, 432 k-points, bands at 92 k-points, spin-polarised): 16 s on 16 vCPUs (Intel Xeon).", "PBEsol+U single point with band energies, 2 runs (10 atoms, 432 k-points, spin-polarised): 41 s (bands at 55 k-points) and 53 s (bands at 45 k-points) on 4 vCPUs (Intel Xeon).", "PBEsol+U DFPT permittivity and Born charges with their ground state (10 atoms, 98 k-points, further k-points of its own for the field's response, spin-polarised): 12 s on 16 vCPUs (AMD EPYC).", "phono3py and FourPhonon, phonon Boltzmann transport with three-phonon scattering and randomly sampled four-phonon processes, after a fit of force constants to given forces (10 atoms, 1,089 three-phonon q-points): 3.9 min on 16 vCPUs (AMD EPYC).", "Together these used 16 vCPU-hours."]}}